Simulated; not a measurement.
{"formula": "CrN", "space_group": "Fm-3m", "property": "the gap in a hybrid made for molecules, with unscreened exchange at long range", "method": {"name": "a long-range corrected hybrid, starting from the crystal as relaxed in r²SCAN", "program": "dft", "settings": {"hybrid": "CAM-B3LYP"}, "run_in": "CAM-B3LYP", "as_run": ["The DFT code calculated the crystal as relaxed in r²SCAN, with no atom moved and in its magnetic order, in CAM-B3LYP, which has 19% exact exchange at short range and 65% at long range, with parameters fitted to molecules."], "in_general": "CAM-B3LYP (Yanai et al., 2004) and LC-ωPBE (Vydrov and Scuseria, 2006) lack a crystal's screening. Spin–orbit coupling and zero-point motion are left out. Allowing for those, in our tests CAM-B3LYP's gaps were 1 to 3 eV too wide in semiconductors and main-group oxides, and LC-ωPBE's 4 to 5, reaching 5 and 7 with partly filled d shells. CAM-B3LYP was within about 1 eV in alkali halides and alkaline-earth fluorides. The DFT code gives the levels and the moments. Our own scripts find the band edges, taking levels between the k-mesh's points from a like hybrid of shorter range."}, "notes": ["The DFT code calculated the crystal as relaxed in r²SCAN, with no atom moved and in its magnetic order, in CAM-B3LYP, which has 19% exact exchange at short range and 65% at long range, with parameters fitted to molecules."], "structure": {"cell": {"a": 4.142}, "sites": [["Cr", "4a", 0, 0, 0], ["N", "4b", 0.5, 0.5, 0.5]], "relaxed_in": "r²SCAN", "starting_structure": "a measured one from the Crystallography Open Database"}, "values": {"band_gap_by_CAM-B3LYP_in_eV": 4.17}, "notes_on_the_results": {"notes": ["Band gap (CAM-B3LYP): 4.17 eV, indirect. The least direct gap is 4.50 eV. That is in the zone of the magnetic cell, which is 4 times as large as the crystal's primitive cell and folds its bands. r²SCAN's own gap is 0.28 eV, and its least direct gap is 0.65 eV.", "Moments in CAM-B3LYP: Cr 2.45 (2.33 before) μB, with a net moment of 0.00 μB per formula unit."]}, "run_times": {"this_calculation": ["CAM-B3LYP single point (8 atoms, 108 k-points, spin-polarised): 48 s on 16 vCPUs (Intel Xeon).", "The DFT code, double-range-separated hybrid single point with band energies (8 atoms, 108 k-points, bands at 11 k-points, spin-polarised): 3.7 min on 16 vCPUs (Intel Xeon).", "Together these used 72 vCPU-minutes."]}}